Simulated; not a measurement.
{"formula": "Zr4NbPd3", "space_group": "P4/mmm", "property": "orbital make-up of the electronic states", "method": {"name": "r²SCAN, with Löwdin's projections of the states", "program": "our DFT code", "known_error": "In our tests on 61 crystals, our DFT code and VASP agreed within 0.05 eV on a centre and 1 point on a share nine times in ten, but another choice of orbitals often changes a share by 10 to 60% of itself, and typically moves a centre by 0.1 eV, or by 0.3 for an early metal's d and 0.7 for a metal's p."}, "notes": ["Our DFT code projects the states on free atoms' orbitals, made orthogonal by Löwdin's method, and our own script averages over energy, so counts and shares are approximate.", "A shell's centre is the mean energy of the middle 80% of its filled states, over all its element's atoms, and its marks are the means around their 10% and 90% points. Its count includes its share of the bonds, so a formally empty shell has one too.", "Energies are from the Fermi level, and states are counted down to −12 eV, or −17 for Zr 4d and Nb 4d. A shell may have gaps between its marks, so its centre is a mean and needn't be a level. Weight in a distant band can pull a mark far out, and the centre too.", "Densities of states are of both spins, and are converged to about 5%, except beside narrow peaks and in dips. Those at the Fermi level are averaged over about 0.1 eV, so beside a steep edge they take in its tail.", "The rest of the states lies in shells that aren't named, such as most elements' outer s, or in no orbital, as between the atoms. Most metals' empty p shells aren't projected on, so their neighbours' counts and shares take in part of that weight."], "caution": "The crystal's structure or ground state is in some doubt; see the notes after the results.", "values": {"filled_shells": {"Zr 4d": {"electrons_per_atom": 3.0, "centre_eV": -2.07, "lower_mark_eV": -4.6, "upper_mark_eV": -0.3}, "Nb 4d": {"electrons_per_atom": 4.4, "centre_eV": -1.29, "lower_mark_eV": -2.9, "upper_mark_eV": -0.3}, "Pd 4d": {"electrons_per_atom": 9.2, "centre_eV": -3.88, "lower_mark_eV": -4.8, "upper_mark_eV": -2.5}}, "states_at_the_fermi_level_per_eV_per_atom": 0.92, "mean_states_per_eV_per_atom_in_ranges_from_the_fermi_level": {"−1.5 to 0 eV": 0.93, "−0.3 to 0 eV": 0.94, "0 to 0.3 eV": 1.05, "0 to 1.5 eV": 0.98}, "shares_at_the_fermi_level_percent": {"Zr 4d": 56, "Nb 4d": 18, "Pd 4d": 12, "the rest": 14}, "states_at_the_fermi_level_per_eV_per_atom_of_its_element": {"Zr 4d": 1.04, "Nb 4d": 1.3, "Pd 4d": 0.3}}, "structure": {"cell": {"a": 3.439, "c": 12.82}, "sites": [["Zr", "2g", 0, 0, 0.1289], ["Zr", "2g", 0, 0, 0.3802], ["Nb", "1c", 0.5, 0.5, 0], ["Pd", "1d", 0.5, 0.5, 0.5], ["Pd", "2h", 0.5, 0.5, 0.2611]], "relaxed_in": "r²SCAN", "starting_structure": "a calculated one from the Alexandria database"}, "ground_state": {"method": "r²SCAN", "program": "our DFT code", "energy_above_hull_meV_per_atom": 91, "magnetic_order": "antiferromagnetic"}, "notes_on_the_results": {"notes": ["Within 1.5 eV of the Fermi level the density of states, per eV and atom and averaged over about 0.1 eV, is highest (1.20) at +0.60 eV. Within 1.5 eV of the Fermi level it is lowest (0.62) at +1.40 eV.", "The remaining notes are on the crystal's structure and ground state.", "DFT often gives a metal weak moments that the real one lacks, so this one's may not be real."]}, "run_times": {"this_property": ["Our DFT code, r²SCAN single point with density of states (16 atoms, 360 k-points, 1,900-point k-mesh for the density of states, spin-polarised): 1.8 min on 16 vCPUs (AMD EPYC)."]}}